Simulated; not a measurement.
{"formula": "Zr2ON2", "space_group": "Pnma", "property": "refractive index and optical absorption", "method": {"name": "r²SCAN by independent particles, moved to HSE06's gap, without excitons, local fields, phonons or spin–orbit coupling", "program": "dft", "known_error": "In our tests on 54 crystals with direct gaps over 1.2 eV, it missed the refractive index measured below the gap by 3% on average, while Abbe numbers were about a quarter too high, and absorption near the edge was often only half the measured."}, "caution": "Some of these results are doubtful; see the notes after them.", "values": {"refractive_index_at_long_wavelengths": 3.05, "electronic_permittivity": 9.31, "refractive_index_at_589_nm": 3.77, "refractive_index_at_589_nm_by_polarisation": {"along a": 3.68, "along b": 4.11, "along c": 3.52}, "birefringence_at_long_wavelengths": 0.129, "birefringence_at_589_nm": 0.59, "abbe_number": null, "onset_of_direct_absorption_at_1_per_μm_eV": 1.28, "onset_above_band_gap_eV": 0.55, "onset_of_direct_absorption_at_10_per_μm_eV": 2.03, "direct_absorption_at_589_nm_per_μm": 19, "efficiency_of_an_ideal_solar_cell_0.5_μm_thick_by_direct_absorption_percent": 16.1}, "structure": {"cell": {"a": 8.533, "b": 3.126, "c": 8.467}, "sites": [["Zr", "4c", 0.0046, 0.25, 0.1781], ["Zr", "4c", 0.1811, 0.25, 0.5016], ["O", "4c", 0.2743, 0.25, 0.1894], ["N", "4c", 0.1234, 0.25, 0.9441], ["N", "4c", 0.4524, 0.25, 0.8671]], "relaxed_in": "r²SCAN", "starting_structure": "a calculated one from the Materials Project"}, "ground_state": {"method": "r²SCAN", "program": "dft", "energy_above_hull_meV_per_atom": 100, "magnetic_order": "none"}, "notes_on_the_results": {"notes": ["Every transition is moved up by 0.50 eV, which makes the least direct gap 0.73 eV, as in HSE06. That is also its band gap.", "The transition across r²SCAN's least direct gap, at Γ, is forbidden or nearly so: its Kane energy 2|p|²/m is under 0.01 eV. The first transition at that point whose mean Kane energy is 1 eV or more lies 1.57 eV higher.", "Direct absorption that is under 1 per μm, but can still matter in a thick piece, begins at the least direct gap of 0.73 eV.", "Some polarisation reaches 1 per μm at 1.20 eV, and at 1.91 eV all of them do, a spread of 0.71 eV. By axis, it is first reached at 1.21 eV along a, 1.91 eV along b and 1.20 eV along c.", "Up to 8 eV, the mean ε₂, smoothed by 0.1 eV, has a peak of 6.2 at 2.2 eV.", "Light of 589 nm lies above the direct gap, so the index there is the real part of a complex one, which we haven't tested and which can change fast with the wavelength. The mean index doesn't rise from 656 nm to 486, where it is 3.55 and 3.03, so it has no Abbe number.", "Sunlight (AM1.5G) offers 59.0 mA/cm² above the band gap of 0.73 eV, of which a film 500 nm thick on a mirror, with no reflection at its front, absorbs 39.7. With only the radiative loss of a perfect absorber with that gap, a film's efficiency would be 16.1%. That is as uncertain as the absorption near the edge.", "The shift exceeds the gap that it corrects, so the strength of the absorption near the edge is uncertain.", "The onsets share the error of HSE06's gap. In our tests on 27 semiconductors to which it gave under 1 eV, HSE06 missed the measured gap by 0.2 eV on average.", "The remaining notes are on the crystal's structure and ground state.", "The crystal lies 100 meV per atom above another structure of this formula, one from the Materials Project in space group P1.", "In r²SCAN, a gap as narrow as this crystal's is often half the real one, or less."]}, "run_times": {"this_property": ["HSE06 single point (20 atoms, 108 k-points): 26 s on 16 vCPUs (Intel Xeon).", "HSE06 single point with band energies (20 atoms, 108 k-points, bands at 4 k-points): 69 s on 16 vCPUs (Intel Xeon).", "r²SCAN single point with independent-particle optics (20 atoms, 144 k-points, 72-point k-mesh for the optics, 173 bands, k·p interpolation between the k-points): 2.1 min on 4 vCPUs (Intel Xeon).", "r²SCAN single point with independent-particle optics (20 atoms, 144 k-points, 1 k-point for the optics, 63 empty bands): 49 s on 4 vCPUs (Intel Xeon).", "Together these used 37 vCPU-minutes."]}}